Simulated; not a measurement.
{"formula": "SrMg2Au2Ga2", "space_group": "R-3m", "property": "relaxed structure and formation energy", "method": {"name": "r²SCAN", "program": "our DFT code", "known_error": "On alloys and other crystals with few anions or none in our tests, it missed measured formation enthalpies by 0.05 eV per atom and volumes by 1.5% on average. Its competing phases and elements may have used any of our builds. Put on one zero, their energies agreed within 0.13 meV per atom in nine of ten, but about one magnetic run in fifty ended in another state."}, "notes": ["A learned potential took the relaxation's first steps, and DFT finished it. No distortion of lower symmetry was looked for, except any that an order of spins or orbitals brings, so the crystal may be unstable against one.", "The values with spin–orbit coupling rest on a further run, with no atom moved. All the others leave it out. In our tests on six compounds, our DFT code and VASP differed by 0.01 eV per atom on average in the coupling's effect on the formation energy.", "The hull is built from a list of measured and predicted phases of these elements, in the same method. Most of those were relaxed by a learned potential and then loosely by DFT, which in a few left the potential's cell as it was.", "In our tests the cohesive energies of 22 transition metals missed by 0.4 eV per atom on average, and a compound carries its elements' errors in proportion.", "The states at the Fermi level are averaged over about 0.1 eV.", "The formation energy is relative to fcc Sr (ferromagnetic in r²SCAN, unlike the real metal; the moments lower that metal by about 8 meV per Sr atom), hcp Mg, fcc Au and α-Ga.", "Our list of phases has no other structure of this formula, so none was compared."], "structure": {"cell": {"a": 4.472, "c": 26.529}, "sites": [["Sr", "3a", 0, 0, 0], ["Mg", "6c", 0, 0, 0.1348], ["Au", "6c", 0, 0, 0.241], ["Ga", "6c", 0, 0, 0.4166]], "relaxed_in": "r²SCAN", "before_relaxation": {"source": "a calculated one from the Alexandria database", "space_group": "R-3m", "cell": {"a": 4.559, "c": 26.051}, "sites": [["Sr", "3a", 0, 0, 0], ["Mg", "6c", 0, 0, 0.1348], ["Au", "6c", 0, 0, 0.2425], ["Ga", "6c", 0, 0, 0.4174]]}}, "values": {"formation_energy_eV_per_atom": -0.578, "energy_above_hull_meV_per_atom": 29, "cohesive_energy_eV_per_atom": 3.11, "band_gap_eV": 0.0, "states_at_fermi_level_per_eV_per_atom": 0.41, "unenhanced_sommerfeld_coefficient_mJ_per_K2_per_mol_of_atoms": 0.96, "density_g_per_cm3": 7.26, "volume_Å3_per_atom": 21.88, "magnetic_order": "none", "formation_energy_with_spin_orbit_eV_per_atom": -0.602, "band_gap_with_spin_orbit_eV": 0.0, "states_at_fermi_level_with_spin_orbit_per_eV_per_atom": 0.41, "dimensions_of_bonding": 3, "is_polar": false, "nearest_neighbours_Å": {"Au–Ga": 2.59, "Mg–Au": 2.82, "Sr–Ga": 3.4}, "neighbours": {"Sr": "6 Ga at 3.40 Å, 6 Au at 3.56 Å and 2 Mg at 3.58 Å", "Mg": "4 Au at 2.82 Å, 3 Ga at 2.92 Å, 3 Mg at 3.09 Å and 1 Sr at 3.58 Å", "Au": "3 Ga at 2.59 Å, 4 Mg at 2.82 Å and 3 Sr at 3.56 Å", "Ga": "3 Au at 2.59 Å, 3 Mg at 2.92 Å and 3 Sr at 3.40 Å"}, "lowest_mixture_of_other_formulas": [{"formula": "MgAu", "space_group": "Pm-3m", "share_of_atoms": 0.571, "formation_energy_eV_per_atom": -0.61, "structure_is_from": "the Materials Project"}, {"formula": "SrGa2", "space_group": "P6/mmm", "share_of_atoms": 0.429, "formation_energy_eV_per_atom": -0.602, "structure_is_from": "the Materials Project"}], "energy_above_that_mixture_meV_per_atom": 29}, "notes_on_the_results": {"notes": ["No moments survive from a start with parallel spins."]}, "run_times": {"relaxation_and_ground_state": ["The learned potential PET-MAD, first guess at the structure, which DFT may not use (7 atoms): 10 s on 4 vCPUs (AMD EPYC).", "Our DFT code, r²SCAN single point, 4 runs (7 atoms): from 9 s (64 k-points, spin-polarised) to 17 s (256 k-points, spin-polarised, light settings) on 4 vCPUs (AMD EPYC), summing to 50 s.", "Our DFT code, r²SCAN relaxation, 2 runs (7 atoms): 10 s (338 k-points, 6 steps) and 11 s (722 k-points, 5 steps) on 16 vCPUs (AMD EPYC).", "Our DFT code, r²SCAN single point with band energies (7 atoms, 392 k-points, bands at 156 k-points): 29 s on 4 vCPUs (AMD EPYC).", "Our DFT code, r²SCAN single point with density of states (7 atoms, 196 k-points, 1,568-point k-mesh for the density of states): 14 s on 4 vCPUs (AMD EPYC).", "Our DFT code, r²SCAN+SOC single point with density of states (7 atoms, 196 k-points, 1,568-point k-mesh for the density of states): 20 s on 16 vCPUs (AMD EPYC).", "Together these used 18 vCPU-minutes."]}}